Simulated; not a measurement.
{"formula": "C32H28Ag2F2N2O4", "space_group": "P-1", "property": "relaxed structure and formation energy", "method": {"name": "r²SCAN+rVV10", "program": "dft", "known_error": "On molecular and organic crystals with hydrogen in our tests, none with a Hubbard U, it put 14 formation energies 0.1 eV per atom below their measured enthalpies, and made volumes 5% too small, on average. Its competing phases and elements may have used one too. Put on one zero, their energies agreed within 0.13 meV per atom in nine of ten, but about one magnetic run in fifty ended in another state."}, "notes": ["The hull is built from a list of measured and predicted phases of these elements, in the same method. Most of those were relaxed by a learned potential and then loosely by DFT, which in a few left the potential's cell as it was.", "In our tests the cohesive energies of 22 transition metals missed by 0.4 eV per atom on average, and a compound carries its elements' errors in proportion.", "The formation energy leaves out zero-point energy, which matters with so much hydrogen.", "An organic compound can lie far above the hull and still keep, since its bonds change only over high barriers.", "The groups are judged by their atoms' distances, and leave out bonds to metals.", "A label such as C1 counts that element's sites, in the structure's order.", "The formation energy is relative to fcc Ag, graphite, O₂ molecules, N₂ molecules, H₂ molecules and F₂ molecules.", "Our list of phases has no other structure of this formula, so none was compared.", "r²SCAN+rVV10 puts Cu's and Ag's filled d levels too high, so such a compound's gap is typically 0.6 to 1.1 eV too narrow, and can close."], "structure": {"cell": {"a": 5.4, "b": 9.395, "c": 13.33, "alpha": 84.56, "beta": 85.42, "gamma": 81.65}, "sites": [["Ag", "2i", 0.2573, 0.0812, 0.491], ["C", "2i", 0.0823, 0.5563, 0.4785], ["C", "2i", 0.1113, 0.6955, 0.136], ["C", "2i", 0.0855, 0.3102, 0.2936], ["C", "2i", 0.1334, 0.7721, 0.2182], ["C", "2i", 0.1677, 0.6372, 0.5604], ["C", "2i", 0.285, 0.8976, 0.7799], ["C", "2i", 0.3066, 0.9067, 0.8824], ["C", "2i", 0.3068, 0.5927, 0.1045], ["C", "2i", 0.2976, 0.238, 0.2343], ["C", "2i", 0.2882, 0.2315, 0.1307], ["C", "2i", 0.3562, 0.7508, 0.2672], ["C", "2i", 0.3888, 0.8377, 0.3528], ["C", "2i", 0.4813, 0.8266, 0.7227], ["C", "2i", 0.5213, 0.8409, 0.9283], ["C", "2i", 0.4484, 0.3525, 0.7647], ["C", "2i", 0.5261, 0.5671, 0.1554], ["O", "2i", 0.1988, 0.9191, 0.3865], ["O", "2i", 0.394, 0.1775, 0.6158], ["N", "2i", 0.0464, 0.2809, 0.3884], ["H", "2i", 0.023, 0.1538, 0.7536], ["H", "2i", -0.0442, 0.3911, 0.2523], ["H", "2i", 0.0192, 0.3656, 0.5755], ["H", "2i", 0.0601, 0.2854, 0.903], ["H", "2i", 0.1158, 0.9446, 0.7439], ["H", "2i", 0.1534, 0.9627, 0.9276], ["H", "2i", 0.2499, 0.5047, 0.4373], ["H", "2i", 0.2755, 0.5615, 0.6141], ["H", "2i", 0.2898, 0.714, 0.5254], ["H", "2i", 0.2868, 0.5325, 0.0409], ["H", "2i", 0.2765, 0.3674, 0.7262], ["H", "2i", 0.3223, 0.5147, 0.8678], ["H", "2i", 0.4644, 0.8187, 0.6429], ["H", "2i", 0.5399, 0.8433, 0.0085], ["F", "2i", 0.0819, 0.2984, 0.0856]], "relaxed_in": "r²SCAN+rVV10", "before_relaxation": {"source": "a measured one from the Crystallography Open Database", "space_group": "P-1", "cell": {"a": 5.703, "b": 10.313, "c": 12.805, "alpha": 86.98, "beta": 84.45, "gamma": 77.11}, "sites": [["Ag", "2i", 0.2486, 0.0883, 0.493], ["C", "2i", 0.0707, 0.5497, 0.4766], ["C", "2i", 0.1053, 0.6881, 0.1508], ["C", "2i", 0.1178, 0.3067, 0.2933], ["C", "2i", 0.1267, 0.7708, 0.2306], ["C", "2i", 0.1502, 0.6318, 0.5563], ["C", "2i", 0.256, 0.8913, 0.7785], ["C", "2i", 0.261, 0.8967, 0.8869], ["C", "2i", 0.292, 0.5879, 0.1198], ["C", "2i", 0.3325, 0.234, 0.2336], ["C", "2i", 0.338, 0.2247, 0.1263], ["C", "2i", 0.3424, 0.7515, 0.2765], ["C", "2i", 0.3782, 0.8431, 0.3593], ["C", "2i", 0.4581, 0.8236, 0.7213], ["C", "2i", 0.462, 0.8432, 0.9346], ["C", "2i", 0.4713, 0.3516, 0.7562], ["C", "2i", 0.498, 0.5646, 0.1666], ["O", "2i", 0.194, 0.9243, 0.3982], ["O", "2i", 0.4124, 0.1708, 0.6162], ["N", "2i", 0.0662, 0.2825, 0.3915], ["H", "2i", 0.0031, 0.1616, 0.7472], ["H", "2i", 0.0128, 0.3738, 0.2589], ["H", "2i", 0.0275, 0.3902, 0.571], ["H", "2i", 0.0382, 0.298, 0.8813], ["H", "2i", 0.1186, 0.9326, 0.7457], ["H", "2i", 0.1226, 0.9381, 0.9271], ["H", "2i", 0.213, 0.5024, 0.4356], ["H", "2i", 0.2391, 0.5734, 0.6078], ["H", "2i", 0.255, 0.686, 0.5213], ["H", "2i", 0.2777, 0.5347, 0.0654], ["H", "2i", 0.3246, 0.3654, 0.7268], ["H", "2i", 0.3781, 0.5078, 0.8525], ["H", "2i", 0.4534, 0.8163, 0.6495], ["H", "2i", 0.4675, 0.8514, 0.0062], ["F", "2i", 0.1384, 0.2872, 0.079]]}}, "values": {"formation_energy_eV_per_atom": -0.168, "energy_above_hull_meV_per_atom": 235, "cohesive_energy_eV_per_atom": 5.04, "band_gap_eV": 2.42, "gap_is_direct": false, "least_direct_gap_eV": 2.48, "density_g_per_cm3": 1.89, "volume_Å3_per_atom": 9.5, "magnetic_order": "none", "covalent_groups_of_non_metals_per_formula_unit": {"C18H18F2N2": 1, "C7H5O2": 2}, "dimensions_of_bonding": 1, "is_polar": false, "nearest_neighbours_Å": {"C–H": 1.08, "C–O": 1.26, "C–N": 1.27, "C–F": 1.35, "C–C": 1.38, "Ag–O": 2.19}, "neighbours": {"Ag": "3 O (1 at 2.19, 1 at 2.23 and 1 at 2.84 Å), 1 N at 2.41 Å and 1 Ag at 2.85 Å [AgO₃N, with angles of 86 to 161°; 1 more O at 3.22 Å]", "C1": "2 H at 1.10 Å (107° apart) and 2 C at 1.52 Å (C–C–C 112°)", "C2, C4, C6, C7, C8, C13, C14, C15 and C16": "1 H at 1.08 to 1.09 Å and 2 C at 1.38 to 1.40 Å (C–C–C 118 to 121°)", "C3": "1 H at 1.09 Å, 1 N at 1.27 Å and 1 C at 1.46 Å (N–C–C 123°)", "C5": "2 H at 1.09 and 1.10 Å (108° apart), 1 N at 1.45 Å and 1 C at 1.52 Å (N–C–C 110°)", "C9 and C11": "3 C at 1.39 to 1.50 Å", "C10": "1 F at 1.35 Å and 2 C at 1.38 and 1.39 Å", "C12": "2 O at 1.26 and 1.27 Å (126° apart) and 1 C at 1.50 Å", "O1": "1 C at 1.27 Å and 2 Ag at 2.23 and 2.84 Å", "O2": "1 C at 1.26 Å and 1 Ag at 2.19 Å (C–O–Ag 130°)", "N": "2 C at 1.27 and 1.45 Å (118° apart) and 1 Ag at 2.41 Å", "H1, H2, H3, H4, H5, H6, H7, H8, H9, H10, H11, H12, H13 and H14": "1 C at 1.08 to 1.10 Å", "F": "1 C at 1.35 Å"}, "shortest_distances_of_other_pairs_Å": {"Ag–C": 3.04}, "lowest_mixture_of_other_formulas": [{"formula": "C", "share_of_atoms": 0.414}, {"formula": "CH4", "space_group": "I-43m", "share_of_atoms": 0.214, "formation_energy_eV_per_atom": -0.258, "structure_is_from": "the Materials Project"}, {"formula": "H2O", "space_group": "R-3", "share_of_atoms": 0.171, "formation_energy_eV_per_atom": -1.067, "structure_is_from": "the Materials Project"}, {"formula": "NH4F", "space_group": "P-43m", "share_of_atoms": 0.171, "formation_energy_eV_per_atom": -0.962, "structure_is_from": "our own calculations"}, {"formula": "Ag", "share_of_atoms": 0.029}], "energy_above_that_mixture_meV_per_atom": 235}, "measured": ["Measured at an unlisted temperature: a = 5.703 Å, b = 10.313 Å, c = 12.805 Å, α = 86.98°, β = 84.45° and γ = 77.11° (You and Zhu, Acta Crystallographica C, 2004; COD 2014565). The relaxed volume is 9.0% smaller. In the measured cell, the relaxed fractional coordinates put the farthest atom 0.41 Å from its measured place."], "notes_on_the_results": {"notes": ["DFT reaches this structure both by itself and after a learned potential has taken the relaxation's first steps. No distortion of lower symmetry was looked for, except any that an order of spins or orbitals brings, so the crystal may be unstable against one.", "Its volume ends 9% smaller and its cell's b ends 9% shorter than in the measured structure from which it began. The calculation leaves out thermal and zero-point expansion.", "Through its 3 O and 1 N, Ag shares an edge with 1 Ag. That count leaves out C and F.", "The strongest bonds, judged by their lengths, form chains, and the shortest contact between those is H–H at 1.97 Å. Between atoms other than H it is Ag–O at 2.84 Å.", "The NH₄F in the mixture lies 11 meV per atom below a measured form, which is in space group P6_3mc (COD 2107259).", "No moments survive from a start with parallel spins.", "The band gap is indirect, from the zone-boundary point k = (0.5, 0.5, 0) to the zone-boundary point k = (0, 0, 0.5). The least direct gap lies at the zone-boundary point k = (0, 0, 0.5). Here k is in the reciprocal axes of the conventional cell."]}, "run_times": {"relaxation_and_ground_state": ["The learned potential PET-MAD, first guess at the structure, which DFT may not use (70 atoms): 66 s on 4 vCPUs (AMD EPYC).", "r²SCAN+rVV10 single point, 2 runs (70 atoms, 16 k-points, spin-polarised): 19 to 22 s each on 16 vCPUs (AMD EPYC).", "r²SCAN+rVV10 relaxation, 5 runs (70 atoms): from 11 s (12 k-points, 2 steps) to 62 s (16 k-points, 17 steps) on 16 vCPUs (AMD EPYC), summing to 2.7 min.", "r²SCAN+rVV10 single point with band energies, 2 runs (70 atoms, 18 k-points): 34 s (bands at 52 k-points) and 46 s (bands at 81 k-points) on 16 vCPUs (Intel Xeon).", "Together these used 80 vCPU-minutes."]}}